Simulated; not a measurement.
{"formula": "Co3PtAl4", "space_group": "P4/mmm", "property": "Bader charges", "method": {"name": "r²SCAN, with Bader's analysis of the density", "program": "our DFT code", "known_error": "In our tests on over 100 crystals, our DFT code's and VASP's mean charges of an element differed by 0.01 e in the median, and by about 0.3 e at most, in perchlorates, where our DFT code's match a calculation with all the electrons."}, "notes": ["Sites are numbered by element in the order of the structure's list, and are given only where an element's atoms differ by 0.05 e or more.", "A Bader charge is not an oxidation state: in a salt it's usually smaller, and in an alloy it also counts how the atoms share the space.", "Our own script averages the atoms' charges, and gives any maximum of the density on a bond between two like atoms of a non-metal or metalloid to those atoms.", "Electrons between the atoms, as in an electride, count as an atom's unless the density has a maximum there.", "The values leave out spin–orbit coupling.", "The remaining notes are on the crystal's structure and ground state.", "r²SCAN puts the magnetic metals Cr, Fe and Co too low in energy beside many of their compounds, so one that has been made can seem unstable, most of all where that element is among its competing phases.", "r²SCAN can give a metal moments that are too large, or that the real one lacks, and can choose the wrong order."], "structure": {"cell": {"a": 4.119, "c": 5.796}, "sites": [["Co", "1a", 0, 0, 0], ["Co", "1b", 0, 0, 0.5], ["Co", "1c", 0.5, 0.5, 0], ["Pt", "1d", 0.5, 0.5, 0.5], ["Al", "4i", 0, 0.5, 0.2357]], "relaxed_in": "r²SCAN", "starting_structure": "a calculated one from the Alexandria database"}, "values": {"mean_charges_e": {"Co": -1.65, "Pt": -3.1, "Al": 2.02}, "charges_of_unlike_sites_e": {"Co1": -2.34, "Co2": -0.95, "Co3": -1.68}, "mean_basin_volumes_Å3": {"Co": 17.2, "Pt": 25.8, "Al": 5.2}}, "ground_state": {"method": "r²SCAN", "program": "our DFT code", "energy_above_hull_meV_per_atom": 2, "magnetic_order": "ferrimagnetic", "kind_of_order_is_decided_in_this_method": false}, "run_times": {"this_property": ["Our DFT code, r²SCAN single point with Bader charges (8 atoms, 864 k-points, spin-polarised): 71 s on 4 vCPUs (AMD EPYC)."]}}